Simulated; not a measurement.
{"formula": "Sr2NiTeO6", "space_group": "C2/m", "property": "magnetic ground state among collinear orders", "method": {"name": "r²SCAN+U (U = 2.4 eV on Ni)", "program": "dft", "known_error": "On oxides and halides with a U in our tests, it told rightly whether a magnet has a net moment or is an antiferromagnet in 158 of 184, missed measured ordered moments by 0.3 μB on average, and gave an order to 10 of 11 that really have none."}, "notes": ["The moments are spins alone, and a site's is that within a sphere whose radius is about 0.4 of its atom's shortest bond.", "The values with spin–orbit coupling rest on a further run, with no atom moved and the spins started along c. All the others leave it out.", "In our tests on oxides of divalent Mn or Ni, the gap in r²SCAN with a U was mostly too narrow, by up to 1.8 eV."], "caution": "Some of these results are doubtful; see the notes after them.", "structure": {"cell": {"a": 9.681, "b": 5.584, "c": 5.648, "beta": 125.54}, "sites": [["Sr", "4i", 0.2503, 0, 0.7475], ["Ni", "2a", 0, 0, 0], ["Te", "2d", 0, 0.5, 0.5], ["O", "4i", 0.2596, 0, 0.2026], ["O", "8j", 0.0303, 0.258, 0.2915]], "relaxed_in": "r²SCAN+U (U = 2.4 eV on Ni)", "starting_structure": "a calculated one from the Materials Project"}, "values": {"magnetic_order": "antiferromagnetic", "kind_of_order_is_decided_in_this_method": true, "net_moment_μB_per_formula_unit": 0.0, "site_moments_μB": {"Ni": [1.71, -1.71]}, "with_spin_orbit": {"sizes_of_spin_moments_μB": {"Ni": 1.71}}, "without_it_on_the_same_k_points": {"sizes_of_spin_moments_μB": {"Ni": 1.71}}, "list_of_orders": [{"order": "the ground state's order (spins opposed in 3/5 of the Ni–Ni pairs at 5.59 Å and all at 5.65 Å)", "energy_meV_per_magnetic_atom": -19.0}, {"order": "spins opposed in 4/5 of the Ni–Ni pairs at 5.59 Å and none at 5.65 Å", "energy_meV_per_magnetic_atom": -16.8}, {"order": "spins opposed in 3/5 of the Ni–Ni pairs at 5.59 Å and none at 5.65 Å", "energy_meV_per_magnetic_atom": -13.4}, {"order": "spins opposed in 2/5 of the Ni–Ni pairs at 5.59 Å and all at 5.65 Å", "energy_meV_per_magnetic_atom": -12.3}, {"order": "parallel spins", "energy_meV_per_magnetic_atom": 0}]}, "measured": ["The measured magnetic order is antiferromagnetic, at 2 K, by magnetometry, on a nanocrystalline powder (Bijelić et al., Molecules, 2020).", "A real order can be non-collinear, or repeat over a longer distance than any of the few arrangements that are calculated."], "ground_state": {"method": "r²SCAN+U", "program": "dft", "energy_above_hull_meV_per_atom": 0}, "notes_on_the_results": {"notes": ["By their coarse meshes of k-points, the list's energies can be several meV off.", "Spins are opposed in 3/5 of the Ni–Ni pairs at 5.59 Å and in all at 5.65 Å. The spins form alternating (1 1 −1) layers, 4.0 Å apart.", "This is the lowest state found from seven collinear starts. The list's distances and energies, per Ni, are from rougher runs with fewer k-points, on the structure relaxed from parallel spins. With the full k-points, and relaxed only where that promised a gain, this state lies 19.1 meV per Ni below parallel spins. The list leaves out the state without moments, which lies at +2250."]}}